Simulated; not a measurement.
{"fragment": "MoO2(HCl)NCl", "formula": "MoHNO2Cl2", "face": "β-Mo₂N(001)", "about": "Part of a network of reactions for the thermal atomic layer deposition of Mo2N on itself. The slab was cut from the crystal at rev-vdW-DF2's lattice (a = 4.244, c = 7.987 Å), and is 10.3 Å thick, with its lowest 67% of atoms held and Mo and N outermost. In rev-vdW-DF2 it had the lowest surface energy of 12 endings with the film's own formula, of 8 low-index faces that aren't polar, each in its smallest cell. In rev-vdW-DF2's tests of this slab with Cl, CO and an adatom, a finer k-mesh than the energies' moved an energy of adsorption by up to 0.03 eV (1.3%), a wider cell (where the site was the same) by 0.01 eV (0.4%), and more held layers by 0.01 eV (0.6%), where the percentages are of those energies' mean size. In rev-vdW-DF2 3.5% of the bulk crystal's phonon modes are imaginary, down to 125i cm⁻¹, so it may distort, though this slab didn't. By that functional's static energies this ending would take up more N wherever the film is stable, so a lone fragment here binds to a face that would probably be partly covered. Vibrations are taken on a rigid slab, so by the reduced mass the stretch of a bond to one of its N, other than H's, can be a quarter or more too low. The film is taken to be this form of the crystal, though it may grow in another, or be amorphous.", "method": "Plane-wave PAW DFT. rev-vdW-DF2 made the structures and vibrations, from starts that learned potentials proposed, and r²SCAN+rVV10, optB88-vdW and RPBE are single points on those structures. optB88-vdW is close kin to rev-vdW-DF2, so their agreement shows little, and RPBE has no dispersion, so it binds large fragments too weakly. A star marks what is adsorbed. Each fragment is alone in its cell on a clean face, where a film that grows is crowded and rough. Energies are electronic, with no zero-point energy unless they say so. The slab is Mo72N36, with its lowest 72 atoms held, in a cell of 1.08 nm² by 27.5 Å, with a dipole correction. Its k-mesh is 2×2 shifted for structures and 3×3 shifted for energies, which are extrapolated from a Gaussian smearing of 0.2 eV. Each energy had a search for lower electronic states. rev-vdW-DF2's also tested for a magnet, and the other methods have spin only where it found one. Free molecules and solids were relaxed in rev-vdW-DF2 too, in cells and meshes of their own, and each method has one cutoff for them and the slab. Atoms count as bonded within 1.22 times the sum of their covalent radii plus 0.1 Å, and hollows of different stacking aren't told apart. Wavenumbers are with the slab held still, so by the reduced mass the stretch of a bond to one of its atoms is too low, by up to about half where that atom is much the lighter.", "search": "The learned potential PET-MAD relaxed 112 starts, which were made by docking it at random sites. It then tried 96 changes to the lowest. Another learned potential relaxed 144 more starts. DFT relaxed 2 of the proposed structures.", "known_errors": ["Against 9 binding energies of H, O and small molecules on Ru, Rh and Ir, derived from measurements, the mean absolute error was 0.33 eV (29% of the mean size) in rev-vdW-DF2, 0.49 (43%) in r²SCAN+rVV10, 0.33 (29%) in optB88-vdW and 0.29 (25%) in RPBE. In rev-vdW-DF2, all of them were too strong. RPBE's error is mostly that of NH₃ and two alkanes, which it binds too weakly or not at all. In rev-vdW-DF2, 7 differences between them of over 0.2 eV (0.61 on average) were 25% off, and 100% had the right sign. So rev-vdW-DF2 missed our pass mark (0.2 eV and 25%, with differences under 50% off and 85% right in sign). Trends between faces are barely tested. No measured case had a halogen, a precursor or a large ligand, or was on Mo or a compound.", "In all 26 whole reactions that were checked against tabulated enthalpies (of metal halides, carbonyls and RuO₄), all four methods put the way from the gaseous precursor to the film too far uphill, by a mean 1.6 to 1.9 eV a molecule (47% to 57% of the mean size). Their spread doesn't show this error, and how it's shared among the steps is unknown.", "A random 75 early fragments were searched again, about three times as hard and from another seed. In rev-vdW-DF2 that found a state over 0.1 eV lower (3% of a mean formation energy) in 6 of them, by at most 0.8 eV. The larger ones among them had had about 50 to 65 starts on PET-MAD, where later ones have 112."], "first_starts_that_became_something_else_on_PET-MAD": {"MoO2NCl* + Cl* + H*": 26, "MoO2NCl2* + H*": 20, "MoO2NCl* + HCl*": 15, "MoO(OH)N* + 2 Cl*": 11, "others": 35}, "formation_energy_eV": {"reaction": "Mo(solid) + 2 HCl(g) + NH3(g) + 2 H2O(g) → MoO2(HCl)NCl* + 4 H2(g)", "rev-vdW-DF2": -4.06, "r²SCAN+rVV10": -4.39, "optB88-vdW": -4.51, "RPBE": -2.32, "range": "2.19 eV, 57% of their mean size (0.45 eV without RPBE)", "signs": "agree"}, "in_rev-vdW-DF2": {"bonded": "Mo to 4 Mo; Cl to 1 Mo; N to 1 Mo; O to 1 Mo (×2)", "bonds_to_the_slab_Å": {"Mo1–Mo(s)": [2.68, 2.74, 2.76, 2.95], "Cl4–Mo(s)": [2.44], "N5–Mo(s)": [1.75], "O6–Mo(s)": [1.98], "O7–Mo(s)": [1.98]}, "own_bonds_Å": {"Mo1–Cl2": 2.81, "Cl2–H3": 1.31, "Mo1–Cl4": 2.57, "Mo1–N5": 2.07, "Mo1–O6": 1.92, "Mo1–O7": 1.86}, "bader_charge_e": -1.85, "bader_charges_e": {"Mo1": 1.56, "Cl2": -0.29, "H3": 0.34, "Cl4": -0.57, "N5": -0.95, "O6": -1.0, "O7": -0.94}, "work_function_eV": {"clean": 4.15, "with_it": 4.7}, "d_band_centre_of_the_bonded_atoms_when_clean_eV": -0.3, "largest_move_of_a_slab_atom_Å": 0.47, "wavenumbers_cm-1": "37 53 105 121 123 147 180 228 238 273 278 304 336 369 408 431 497 614 678 794 2603", "structure_Å": "Mo1 0.00 0.00 1.75; Cl2 0.58 0.39 4.47; H3 1.26 1.28 3.80; Cl4 -1.86 1.72 2.21; N5 -1.60 -1.32 1.86; O6 1.21 1.49 1.78; O7 1.26 -1.36 1.80; Mo(s) 1.26 1.50 -0.19; Mo(s) -1.69 -1.42 0.12; Mo(s) 1.19 -1.44 -0.18; Mo(s) -1.66 1.46 -0.21"}, "doubts": ["Some of these results are doubtful; see the notes after them."], "notes_on_the_results": {"doubts": ["In DFT 1 of its 2 starts didn't stay whole, and the lowest of those became MoO(OH)NCl2*, so this minimum may be a high and short-lived one, whose energy is no guide to how strongly the face binds it."]}, "run_times": ["a search for a fragment's poses with the learned potential PET-MAD (115 atoms): 2,339 s on 16 vCPUs (Intel Xeon).", "relaxations with a learned potential, and not DFT (115 atoms): 33 s on one shared H100.", "rev-vdW-DF2 relaxation of a slab, 3 runs (108 to 115 atoms): 56 to 393 s each on 16 vCPUs (AMD EPYC).", "rev-vdW-DF2 single point on a slab, with a search for lower electronic states, 3 runs (108 to 115 atoms): 31 to 1,487 s each on 16 vCPUs (AMD EPYC, Intel Xeon).", "r²SCAN+rVV10 single point on a slab, with a search for lower electronic states, 2 runs (108 to 115 atoms): 227 to 792 s each on 16 vCPUs (AMD EPYC, Intel Xeon).", "optB88-vdW single point on a slab, with a search for lower electronic states, 2 runs (108 to 115 atoms): 95 to 264 s each on 16 vCPUs (Intel Xeon).", "RPBE single point on a slab, with a search for lower electronic states, 2 runs (108 to 115 atoms): 52 to 122 s each on 16 vCPUs (AMD EPYC, Intel Xeon).", "rev-vdW-DF2 force constants of an adsorbate by finite differences in the DFT code, 2 runs (115 atoms): 417 to 462 s each on 16 vCPUs (AMD EPYC)."]}